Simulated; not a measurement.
{"formula": "Na3Al(PO4)2", "space_group": "C2/m", "property": "relaxed structure and formation energy", "method": {"name": "r²SCAN", "program": "dft", "known_error": "On oxides and halides in our tests, it missed measured formation enthalpies by 0.07 eV per atom and volumes by 1% on average. Its competing phases and elements may have used any of our builds. Put on one zero, their energies agreed within 0.13 meV per atom in nine of ten, but about one magnetic run in fifty ended in another state."}, "notes": ["A learned potential took the relaxation's first steps, and DFT finished it. No distortion of lower symmetry was looked for, except any that an order of spins or orbitals brings, so the crystal may be unstable against one.", "The hull is built from a list of measured and predicted phases of these elements, in the same method. Most of those were relaxed by a learned potential and then loosely by DFT, which in a few left the potential's cell as it was.", "A label such as Na1 counts that element's sites, in the structure's order.", "The formation energy is relative to bcc Na, fcc Al, black P (measured enthalpies usually start from red P or else from white P, which lies higher) and O₂ molecules.", "The gap in r²SCAN is typically 20 to 30% too narrow, by our tests."], "structure": {"cell": {"a": 8.299, "b": 5.211, "c": 6.972, "beta": 90.69}, "sites": [["Na", "2a", 0, 0, 0], ["Na", "4i", 0.3057, 0, 0.7713], ["Al", "2c", 0, 0, 0.5], ["P", "4i", 0.3464, 0, 0.2862], ["O", "4i", 0.2196, 0, 0.4441], ["O", "4i", 0.2673, 0, 0.0905], ["O", "8j", 0.0439, 0.2581, 0.6935]], "relaxed_in": "r²SCAN", "before_relaxation": {"source": "a calculated one, made by putting other elements into a structure from the Materials Project or the Crystallography Open Database and relaxing it with the learned potential PET-OMat", "space_group": "C2/m", "cell": {"a": 8.435, "b": 5.261, "c": 7.078, "beta": 90.7}, "sites": [["Na", "2a", 0, 0, 0], ["Na", "4i", 0.3079, 0, 0.7706], ["Al", "2c", 0, 0, 0.5], ["P", "4i", 0.3448, 0, 0.2863], ["O", "4i", 0.2172, 0, 0.441], ["O", "4i", 0.2685, 0, 0.0906], ["O", "8j", 0.0462, 0.2583, 0.6921]]}}, "values": {"formation_energy_eV_per_atom": -2.615, "energy_above_hull_meV_per_atom": 0, "cohesive_energy_eV_per_atom": 5.21, "band_gap_eV": 5.64, "gap_is_direct": false, "least_direct_gap_eV": 6.02, "density_g_per_cm3": 3.15, "volume_Å3_per_atom": 10.77, "magnetic_order": "none", "dimensions_of_bonding": 3, "is_polar": false, "nearest_neighbours_Å": {"P–O": 1.51, "Al–O": 1.87, "Na–O": 2.25}, "neighbours": {"Na1": "6 O (2 at 2.30 and 4 at 2.55 Å)", "Na2": "8 O at 2.25 to 2.85 Å [2 more O at 3.01 Å]", "Al": "6 O (2 at 1.87 and 4 at 1.94 Å) [AlO₆ octahedron]", "P": "4 O (1 at 1.51, 1 at 1.53 and 2 at 1.56 Å)", "O1": "1 P at 1.53 Å, 1 Al at 1.87 Å (P–O–Al 146°) and 1 Na at 2.38 Å", "O2": "1 P at 1.51 Å and 4 Na (1 at 2.25, 1 at 2.30 and 2 at 2.85 Å)", "O3": "1 P at 1.56 Å, 1 Al at 1.94 Å (P–O–Al 137°) and 3 Na (1 at 2.41, 1 at 2.55 and 1 at 2.61 Å)"}, "shortest_distances_of_other_pairs_Å": {"Na–P": 2.92, "Na–Na": 3.01, "Na–Al": 3.15}, "lowest_mixture_of_other_formulas": [{"formula": "Na3Al2(PO4)3", "space_group": "Cc", "share_of_atoms": 0.476, "formation_energy_eV_per_atom": -2.7, "structure_is_from": "the Materials Project"}, {"formula": "Na4P2O7", "space_group": "P2_12_12_1", "share_of_atoms": 0.464, "formation_energy_eV_per_atom": -2.422, "structure_is_from": "the Materials Project"}, {"formula": "Al2O3", "space_group": "R-3c", "share_of_atoms": 0.059, "formation_energy_eV_per_atom": -3.308, "structure_is_from": "the Materials Project"}], "energy_above_that_mixture_meV_per_atom": -8}, "notes_on_the_results": {"notes": ["Through its 6 O, Na1 shares faces with 2 Na, edges with 4 Na and 2 Al, and corners with 6 P. Through its 8 O, Na2 shares faces with 1 Na and 1 Al, edges with 4 Na and 3 P, and corners with 6 Na, 2 Al and 2 P. Through its 6 O, Al shares faces with 2 Na, edges with 2 Na, and corners with 4 Na and 6 P. Through its 4 O, P shares edges with 3 Na, and corners with 5 Na and 3 Al.", "Another structure of this formula, one built by analogy with a form of Na₃FeP₂O₈, in space group C2/c, lies 3 meV per atom below the crystal, which counts as a tie, and has nearly the same volume.", "No moments survive from a start with parallel spins.", "The band gap is indirect, from the zone-boundary point k = (1, 0, 0) to Γ. The least direct gap lies at a point near k = (0.05, 0, 0.08). Here k is in the reciprocal axes of the conventional cell."]}, "run_times": {"relaxation_and_ground_state": ["The learned potential PET-MAD, first guess at the structure, which DFT may not use (14 atoms): 12 s on 4 vCPUs (AMD EPYC).", "r²SCAN single point, 2 runs (14 atoms): 9 s (60 k-points, spin-polarised) and 9 s (240 k-points) on 4 vCPUs (Intel Xeon 6975P-C).", "r²SCAN relaxation (14 atoms, 60 k-points, 6 steps): 11 s on 4 vCPUs (Intel Xeon 6975P-C).", "r²SCAN single point with band energies, 3 runs (14 atoms, 60 k-points): from 8 s to 11 s (both of those: bands at 10 k-points) on 4 vCPUs, summing to 29 s.", "Together these used 4.7 vCPU-minutes."]}}